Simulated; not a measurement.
{"formula": "MnCr2Se2S2", "space_group": "F-43m", "property": "band gap and magnetic moments under pressure", "method": {"name": "r²SCAN, from cells of slightly less and more volume with the shape and atoms relaxed, at 0 K", "program": "dft", "known_error": "In our tests of r²SCAN on nine mostly stiff crystals without moments, the gap's dE/d ln V was on average 1.0 eV from the measured one and its dE/dP 7 meV per GPa, though a soft crystal's error per GPa can be many times that, and those tests say nothing of a magnet's slopes."}, "notes": ["The remaining notes are on the crystal's structure and ground state.", "r²SCAN can choose the wrong magnetic order, or give one to a crystal that really has none."], "caution": "Some of these results are doubtful; see the notes after them.", "structure": {"cell": {"a": 10.378}, "sites": [["Mn", "4a", 0, 0, 0], ["Mn", "4c", 0.25, 0.25, 0.25], ["Cr", "16e", 0.6203, 0.6203, 0.6203], ["Se", "16e", 0.8642, 0.8642, 0.8642], ["S", "16e", 0.3864, 0.3864, 0.3864]], "relaxed_in": "r²SCAN", "starting_structure": "a calculated one from the Materials Project"}, "values": {"gap_slope_with_pressure_meV_per_GPa": 9.9, "gap_slope_with_log_volume_eV": -0.79, "least_direct_gap_slope_with_log_volume_eV": 0.34, "log_moment_slope_with_log_volume": 0.36, "hydrostatic_bulk_modulus_GPa": 79.2}, "ground_state": {"method": "r²SCAN", "program": "dft", "energy_above_hull_meV_per_atom": 11, "band_gap_eV": 0.97, "magnetic_order": "ferrimagnetic"}, "notes_on_the_results": {"notes": ["With 2% less and more volume (steps of 0.02 in ln V), and the shape and atoms relaxed, in the same magnetic order, the pressure changes by +1.65 and −1.52 GPa, which is a bulk modulus of 79.2 GPa.", "The r²SCAN gap changes by +16 meV when squeezed and by −16 meV when stretched, so dE/d ln V is −0.79 eV and dE/dP is 9.9 meV per GPa.", "The least direct gap changes by −8 meV when squeezed and by +6 meV when stretched, so its dE/d ln V is 0.34 eV and its dE/dP is −4.3 meV per GPa.", "The integral of the spin density's size, which is 1.66 μB per atom, changes by −0.72% when squeezed and by +0.72% when stretched, so d ln m/d ln V is 0.36. The net moment doesn't change.", "A slope of under 1 eV in the volume is within the method's error, so even its sign is unsure.", "The remaining notes are on the crystal's structure and ground state.", "Without a U, the gap in r²SCAN of a compound with moments on an open d shell can be several times too narrow."]}, "run_times": {"this_property": ["r²SCAN relaxation in a fixed cell, 3 runs (14 atoms, 5×5×5 k-mesh, spin-polarised): from 16 s (2 steps) to 26 s (4 steps) on 16 vCPUs (AMD EPYC), summing to 64 s.", "r²SCAN single point with band energies, 3 runs (14 atoms, 5×5×5 k-mesh, bands at 9 k-points, spin-polarised): 29 to 34 s each on 4 vCPUs (AMD EPYC), summing to 93 s.", "Together these used 23 vCPU-minutes."]}}